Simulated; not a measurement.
{"formula": "MnV4S8", "space_group": "C2/m", "property": "effective masses", "method": {"name": "r²SCAN without spin–orbit coupling or phonons, as the bare bands' conductivity masses, averaged over each edge's carriers at 300 K", "program": "The DFT code and BoltzTraP2 26.3.1"}, "notes": ["A carrier's mass is the harmonic mean over directions.", "The distance to the next band is the least at one k-point, among the states within 0.1 eV of the edge.", "The moments are held in their order, which a real crystal may have lost at 300 K. Another order, even of nearly the same energy, can halve or double a heavy mass.", "Values are capped at 50 mₑ. A heavier mass is only rough, and the interpolation's noise can make it far too light.", "The remaining notes are on the crystal's structure and ground state.", "r²SCAN can choose the wrong magnetic order, or give one to a crystal that really has none."], "caution": "Some of these results are doubtful; see the notes after them.", "values": {"electron_mass_mₑ": 14, "electron_masses_by_direction_mₑ": {"along b": 6.1, "at 7° from the normal to the ab plane": 28, "at 7° from a": "over 50"}, "electron_density_of_states_mass_mₑ": 10, "effective_density_of_conduction_states_at_300_K_per_cm3": 8.1e+20, "distance_to_the_next_conduction_band_of_its_spin_eV": 0.07, "hole_mass_mₑ": 6.2, "hole_masses_by_direction_mₑ": {"along b": 3.3, "at 2° from c": 9.2, "at 2° from the normal to the bc plane": 14}, "hole_density_of_states_mass_mₑ": 6.6, "effective_density_of_valence_states_at_300_K_per_cm3": 4.2e+20, "distance_to_the_next_valence_band_of_its_spin_eV": 0.06}, "structure": {"cell": {"a": 11.725, "b": 6.782, "c": 8.154, "beta": 134.43}, "sites": [["Mn", "2a", 0, 0, 0], ["V", "4h", 0, 0.2792, 0.5], ["V", "4i", 0.2751, 0, 0.0394], ["S", "4i", 0.0107, 0, 0.3178], ["S", "4i", 0.4487, 0, 0.6604], ["S", "8j", 0.2174, 0.2514, 0.1724]], "relaxed_in": "r²SCAN", "starting_structure": "a calculated one from the Alexandria database"}, "ground_state": {"method": "r²SCAN", "program": "dft", "energy_above_hull_meV_per_atom": 6, "magnetic_order": "antiferromagnetic"}, "notes_on_the_results": {"notes": ["Electrons: 6.06 mₑ along b, 27.8 at 7° from the normal to the ab plane and 50 at 7° from a, with a harmonic mean of 13.6. Their density-of-states mass, with all bands and valleys, is 10.1 mₑ. At the edge's own wavevector, the next band of its spin lies 0.14 eV higher. Among the states within 0.1 eV of the edge, that vertical distance falls to about 0.07 eV.", "HSE06 puts a band edge in another valley, so the masses may differ from these.", "The gap of these bands, 0.24 eV, is well under HSE06's, 1.10, but HSE06 can overstate the gaps of such compounds, so either may be the nearer.", "The real crystal may be a metal, without these band edges.", "The magnetic cell is twice as large as the crystal's primitive cell. That folds the bands, so the next band can be the same one, brought from another wavevector.", "The remaining notes are on the crystal's structure and ground state.", "The crystal lies 6 meV per atom above another structure of this formula, one built by analogy in space group P-1.", "In its magnetic order, a distortion shifts atoms by up to 0.04 Å, which is averaged out in the structure that is given.", "Calculated moments can open a gap as narrow as this crystal's in one that is really a metal, as r²SCAN's do in TaSe₂, though a real gap may also be wider."], "on_the_method": {"known_error": "We have no test on magnets or on bands as narrow as its electrons' and holes', whose masses depend strongly on the functional, and whose real carriers often hop as small polarons."}}, "run_times": {"this_property": ["r²SCAN single point with band energies, 6 runs (26 atoms, 180 k-points, spin-polarised): from 44 s (bands at 2 k-points) to 4.4 min (bands at 320 k-points) on 16 vCPUs (AMD EPYC), summing to 14 min.", "BoltzTraP2, band interpolation and Boltzmann transport (26 atoms, 20 bands, 258 irreducible k-points): 6 s on 4 vCPUs (AMD EPYC).", "Together these used 3.7 vCPU-hours."]}}